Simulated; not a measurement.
{"formula": "CuAu(C8H18N2)(CN)2(ClO4)", "space_group": "C222_1", "property": "a calculation that gave no result", "of": {"calculation": "the peeling of one layer"}, "method": {"name": "the peeling of one layer, for the crystal as relaxed in r²SCAN+rVV10", "program": "The DFT code for the ground state"}, "notes": ["The remaining notes are on the crystal's structure and ground state.", "Without a U, the gap in r²SCAN+rVV10 of a compound with moments on an open d shell can be several times too narrow.", "r²SCAN+rVV10 can choose the wrong magnetic order, or give one to a crystal that really has none."], "caution": "The crystal's structure or ground state is in some doubt; see the notes after the results.", "structure": {"cell": {"a": 7.033, "b": 17.453, "c": 12.605}, "sites": [["N", "8c", 0.0143, 0.1468, 0.1415], ["N", "8c", 0.0188, 0.3125, 0.1417], ["H", "8c", 0.0372, 0.2447, 0.4926], ["H", "8c", 0.0389, 0.3442, 0.5182], ["H", "8c", 0.0436, 0.4557, 0.4452], ["H", "8c", 0.01, 0.4205, 0.8482], ["H", "8c", 0.1625, 0.3153, 0.1294], ["H", "8c", 0.1754, 0.4553, 0.1233], ["H", "8c", 0.1947, 0.4683, 0.6966], ["H", "8c", 0.1961, 0.3832, 0.3011], ["H", "8c", 0.2305, 0.3014, 0.4479], ["Cu", "4b", 0, 0.2262, 0.25], ["Au", "4a", 0.0119, 0, 0], ["C", "8c", 0.0123, 0.0928, 0.0882], ["C", "8c", 0.0202, 0.4563, 0.1338], ["C", "8c", 0.0392, 0.4716, 0.6938], ["C", "8c", 0.0403, 0.3846, 0.3059], ["C", "8c", 0.0774, 0.3001, 0.4607], ["O", "8c", 0.0567, 0.1758, 0.6617], ["O", "8c", 0.1576, 0.2725, 0.7819], ["Cl", "4b", 0, 0.7757, 0.25]], "relaxed_in": "r²SCAN+rVV10", "starting_structure": "a measured one from the Crystallography Open Database"}, "ground_state": {"method": "r²SCAN+rVV10", "program": "dft", "energy_above_hull_meV_per_atom": 423, "magnetic_order": "antiferromagnetic", "kind_of_order_is_decided_in_this_method": false}, "notes_on_the_results": {"notes": ["The crystal's layers are hooked into each other, so they can't be taken apart.", "The remaining notes are on the crystal's structure and ground state.", "The magnetic order is undecided, since the lowest states are too close to rank with confidence. The spins lie 7.0 Å or more apart and hardly couple, so they would be paramagnetic at all but the lowest temperatures.", "The gap depends on the order: in r²SCAN+rVV10 and on the same k-points, another state, with a net moment of 1.0 μB per formula unit, has a gap that is 0.09 eV narrower."]}}